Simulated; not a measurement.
{"formula": "ZnWN2", "space_group": "P6_3mc", "property": "vacancy", "of": {"defect": "Zn vacancy", "charge": 0}, "method": {"name": "r²SCAN supercell, relaxed in a fixed cell", "program": "dft", "known_error": "In 25 pure metals the vacancy's energy was 0.3 eV from the measured one on average and up to 1.1 eV off; no alloy or metallic compound was checked, and of magnetic compounds only two oxides, whose O vacancies were 0.3 and 0.9 eV too high."}, "notes": ["The values leave out spin–orbit coupling."], "caution": "The crystal's structure or ground state is in some doubt; see the notes after the results.", "structure": {"cell": {"a": 2.917, "c": 11.454}, "sites": [["Zn", "2b", "1/3", "2/3", 0], ["W", "2b", "1/3", "2/3", 0.23], ["N", "2b", "1/3", "2/3", 0.6132], ["N", "2b", "1/3", "2/3", 0.8362]], "relaxed_in": "r²SCAN", "starting_structure": "a guess, made by putting other elements into another crystal's structure, and relaxing or resizing it with learned potentials"}, "values": {"formation_energy_with_its_atom_put_in_its_element_eV": null, "element_as": null, "change_of_net_moment_muB": null}, "ground_state": {"method": "r²SCAN", "program": "dft", "energy_above_hull_meV_per_atom": 12, "magnetic_order": "none"}, "notes_on_the_results": {"notes": ["Its energy isn't settled. It seems to shift the Fermi level of so small a supercell, which can make its energy far too high. In a supercell of 96 atoms that repeats every 10.1 Å, the calculation gave 0.08 eV for the vacancy, against hcp Zn (space group P6_3/mmc). A lone vacancy's energy in this crystal may be very different, so nothing here counts as a value. A learned potential (PET-OMat) gave DFT its first guess.", "The remaining notes are on the crystal's structure and ground state.", "The ground state's bands, in r²SCAN, touch or overlap only slightly, and that functional can close a real gap."]}, "run_times": {"this_property": ["The learned potential PET-OMat, relaxations of a supercell with a vacancy (95 atoms, 1 defect position): 47 s on 16 vCPUs (AMD EPYC).", "r²SCAN relaxation in a fixed cell, 3 runs (3×3×3 k-mesh, 5 steps): from 57 s (95 atoms) to 2.1 min (96 atoms) on 16 vCPUs (AMD EPYC), summing to 4.9 min.", "r²SCAN single point, 7 runs (95 atoms): from 38 s (3×3×3 k-mesh) to 8.4 min (180 k-points) on 16 vCPUs (AMD EPYC), summing to 18 min.", "r²SCAN single point, 2 runs (8 atoms): 9 s (324 k-points) and 24 s (2,160 k-points) on 4 vCPUs (AMD EPYC).", "Together these used 6.4 vCPU-hours.", "Its runs, timed or not, include those on the perfect crystal, but not any shared ones behind its element's energy."]}}